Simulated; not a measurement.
{"formula": "C8H8BiCl3N4", "space_group": "P-1", "property": "refractive index and optical absorption", "method": {"name": "r²SCAN+rVV10 by independent particles, moved to HSE06's gap, without excitons, local fields, phonons or spin–orbit coupling", "program": "dft", "known_error": "In our tests on 54 crystals with direct gaps over 1.2 eV, it missed the refractive index measured below the gap by 3% on average, while Abbe numbers were about a quarter too high, and absorption near the edge was often only half the measured."}, "notes": ["Local fields would lower the index and the absorption most for light polarised perpendicular to its layers. In our tests on four layered semiconductors, that index less the one within the layers was 0.2 to 0.6 too high, so a large birefringence may be half the real one, and a small one many times too small or of the wrong sign. If p, d or f levels of Bi form a band edge, spin–orbit coupling mixes them, which can brighten a weak or forbidden transition, though not one that parity forbids, and can shrink the spread between polarisations.", "The onsets share the error of HSE06's gap. In our tests on 150 semiconductors to which it gave 1 to 4 eV, HSE06 missed the measured gap by 0.3 eV on average, and was up to about 1 eV too narrow in ionic ones.", "Coordinates of k are in the reciprocal axes of the conventional cell."], "caution": "The crystal's structure or ground state is in some doubt; see the notes after the results.", "values": {"refractive_index_at_long_wavelengths": 1.86, "electronic_permittivity": 3.46, "refractive_index_at_589_nm": 1.91, "refractive_index_at_589_nm_by_polarisation": {"at 57° from b": 1.8, "at 36° from a": 1.9, "at 40° from b": 2.03}, "birefringence_at_long_wavelengths": 0.209, "birefringence_at_589_nm": 0.23, "abbe_number": 23, "onset_of_direct_absorption_at_1_per_μm_eV": 3.94, "onset_above_band_gap_eV": 0.26, "onset_of_direct_absorption_at_10_per_μm_eV": 4.76, "direct_absorption_at_589_nm_per_μm": 0, "efficiency_of_an_ideal_solar_cell_0.5_μm_thick_by_direct_absorption_percent": 0.1}, "structure": {"cell": {"a": 7.705, "b": 9.667, "c": 9.765, "alpha": 107.05, "beta": 111.55, "gamma": 98.9}, "sites": [["Bi", "2i", 0.1938, 0.1811, 0.2328], ["C", "2i", 0.0732, 0.894, 0.541], ["C", "2i", 0.1375, 0.9649, 0.4563], ["C", "2i", 0.2895, 0.4898, 0.1456], ["C", "2i", 0.3234, 0.4332, 0.747], ["C", "2i", 0.3906, 0.6109, 0.1293], ["C", "2i", 0.4018, 0.093, 0.9529], ["C", "2i", 0.4223, 0.5558, 0.7305], ["C", "2i", 0.4955, 0.0202, 0.8695], ["N", "2i", 0.0641, 0.0706, 0.4152], ["N", "2i", 0.3839, 0.4058, 0.2143], ["N", "2i", 0.4073, 0.0728, 0.0836], ["N", "2i", 0.416, 0.3503, 0.8178], ["H", "2i", 0.1315, 0.8069, 0.5727], ["H", "2i", 0.1327, 0.4595, 0.1044], ["H", "2i", 0.166, 0.4039, 0.7024], ["H", "2i", 0.2498, 0.9359, 0.4221], ["H", "2i", 0.3116, 0.6776, 0.0721], ["H", "2i", 0.3236, 0.1685, 0.9136], ["H", "2i", 0.3454, 0.622, 0.6718], ["H", "2i", 0.4922, 0.0371, 0.7637], ["Cl", "2i", 0.0413, 0.8444, 0.0797], ["Cl", "2i", 0.0352, 0.3824, 0.3334], ["Cl", "2i", 0.4833, 0.767, 0.5205]], "relaxed_in": "r²SCAN+rVV10", "starting_structure": "a measured one from the Crystallography Open Database"}, "ground_state": {"method": "r²SCAN+rVV10", "program": "dft", "energy_above_hull_meV_per_atom": 244, "magnetic_order": "none"}, "notes_on_the_results": {"notes": ["Every transition is moved up by 0.96 eV, which makes the least direct gap 3.68 eV, as in HSE06. That is also its band gap, to within 0.02 eV.", "The transition across r²SCAN+rVV10's least direct gap, at the zone-boundary point k = (0.5, 0, −0.5), is weak: its Kane energy 2|p|²/m is 0.01 eV, as a mean over polarisations. The first transition at that point whose mean Kane energy is 1 eV or more lies 2.01 eV higher.", "Some polarisation reaches 1 per μm at 3.89 eV, and at 4.20 eV all of them do, a spread of 0.32 eV. The first polarisation lies at 43° from c and the last at 34° from a, 76° apart. In between, the strongest absorption falls back to 1.9 per μm, at 4.06 eV.", "Up to 11 eV, the mean ε₂, smoothed, has peaks of 5.1 at 6.5 eV, 5.1 at 7.3 eV and 2.7 at 8.5 eV.", "The remaining notes are on the crystal's structure and ground state.", "Spin–orbit coupling narrows the gap in r²SCAN+rVV10 little, if at all. In our tests on such compounds of Pb, Bi or Po, that gap was typically 20 to 30% narrower than HSE06's, which may itself be too wide."]}, "run_times": {"this_property": ["HSE06 single point with band energies (48 atoms, 18 k-points, bands at 6 k-points): 47 s on 32 vCPUs (AMD EPYC).", "r²SCAN+rVV10 single point with independent-particle optics, 2 runs (48 atoms, 36 k-points): 32 s (1 k-point for the optics, 73 empty bands) and 9.3 min (136 empty bands) on 16 vCPUs (AMD EPYC).", "Together these used 3.0 vCPU-hours."]}}